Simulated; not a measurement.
{"property": "hyperfine couplings of a paramagnetic defect, as ESR and ENDOR would see them", "host": "monoclinic HfO₂", "formula": "HfO2", "defect": "Zr on a site of Hf next to an interstitial O", "symbol": "Zr_Hf–O_i", "charge": 1, "spin_S": "1/2", "method": "Every coupling is calculated by DFT, and not measured, in the plane-wave PAW program VASP 6.6.1 (a patched build), with the tensors as in Szász, Hornos, Marsman and Gali (Phys. Rev. B 88, 075202). Each is under its method's name: the screened hybrid HSE06; DD-PBE0, an unscreened hybrid with a share of 1/ε∞ = 0.22 of exact exchange (with ε∞ from r²SCAN in our DFT code); the meta-GGA r²SCAN; or the GGA PBEsol. With less exact exchange a trapped carrier tends to spread further. The cell has 144 sites, on r²SCAN's lattice from our DFT code, with the Γ point alone, a cutoff of 400 eV and the PAW files Hf_sv, O and Zr_sv_GW. The starting structure and the spin came from an earlier search over sites, shapes and spins, in r²SCAN and HSE06 in our DFT code. HSE06 relaxed it at that spin, aiming at forces under 0.05 eV/Å. Each method was then made self-consistent at that one structure and spin, from HSE06's orbitals. The contact term includes VASP's perturbative term for the core's polarisation at O, which VASP finds with a GGA's potential in every method. It leaves out the frozen core's polarisation at Hf and Zr. No quadrupole coupling is given for Hf, as the field gradient there depends too much on the PAW file or on spin–orbit coupling. The calculation is scalar-relativistic, with no spin–orbit coupling, and so has no g shift and no orbital term. It has no vibrations either. Nuclear spins, moments and abundances are from EasySpin's table, after Stone (IAEA INDC(NDS)-0658 and 0650).", "lab_check": "For nuclei other than transition-metal guests' own, the method passed its check against 73 measured couplings of 45 centres: HSE06's median error in a coupling's size was 7%, with 65 within 30%. DD-PBE0's was 7%, r²SCAN's 10% and PBEsol's 19%. HSE06's median error in 16 measured quadrupole couplings' sizes was 8%, and 58 of 71 centres had the point group of their source's model. Signs weren't checked, and many of the measured values were read from abstracts or from others' tables. Another 8 measured centres have no finished calculation.", "known_error": "In tests in HSE06 on a few centres, the largest coupling of the atom with the most spin changed by up to 7% in a cell twice as large (5 centres, in SiC, AlN, Si₃N₄ and HfO₂), by up to 3% with a higher cutoff and finer grids (9 centres), and by under 1% when relaxed further (10). In the first two of those tests, weaker couplings changed by up to 11% and 6%. All of those were at the Γ point. For five more centres in smaller cells of InGaZnO₄, In₂O₃ and ZnO, three of them at a mean-value point, the higher cutoff and finer grids changed none by over 4%. In narrower gaps the spin reaches further, and the errors are larger: for Se⁺ in Si, in PBEsol, 512 sites on a mesh changed the nearest Si's coupling by about 20%, and a weaker one by over a factor of two. Each PAW file was tested on a few small radicals or free ions, against all-electron X2C in PySCF in the same functional, with the coupling's operator by our own code. Each isotope below has VASP's error in a for the worst test with s-like spin, and for the worst with pure p or d spin, whose a comes from polarisation alone, where there was such a test. Those errors are percentages of the all-electron HSE06 value, and a positive one lies on the side away from zero. With p or d spin, much of r²SCAN's and PBEsol's difference from HSE06 in a is this error in the core's treatment, so b and the atoms' spins compare the functionals more fairly. The field gradients weren't tested in that way. Quadrupole couplings of B, Zn, Ga, Ge and In may be somewhat off. Searching 61 defects again, with three times the random moves, found a lower state at 7 of their 183 stable charges (4%).", "definitions": "Couplings are for H = S·A·I, with the state's whole spin S, and include the sign of the isotope's magnetic moment. The isotropic part a is the contact term. The axial part b is half of the dipolar principal value of largest size, so an axial tensor has a + 2b along its axis and a − b across it. At g = 2, 28.0 MHz splits a line by 1 mT. Vzz is the electric field gradient's principal value of largest size, and η is |Vxx − Vyy|/|Vzz|. In the methods other than HSE06, b and Vzz are from the principal values whose axes lie nearest to HSE06's. An atom's spin is the net spin, in electrons, of all the space that is nearer to it than to any other atom, so a vacancy's is shared among its neighbours. The parts by angular momentum are those within its PAW sphere, which misses much of a diffuse orbital and can take in some of a neighbour's. Places are in Å from the defect's middle. They and the axes are in the Cartesian frame of the primitive cell below. A small v is a vacancy.", "notes": ["In the search this charge was never the lowest, at any Fermi level in the gap, so it would be seen only out of equilibrium, as after light or irradiation.", "A small a of Zr is rough, and wasn't used in finding the point group. The couplings were calculated with VASP's fine grid doubled. "], "structure_in_HSE06": {"in_words": "One Zr lies on a 7-fold site of Hf, with 8 O at 2.10 to 2.29 Å. One O lies between the sites, with 1 O at 1.37 Å, 1 Zr at 2.18 Å and 2 Hf at 2.58 to 2.78 Å. Those two atoms are 2.18 Å apart.", "atoms_as_element_x_y_z_spin": ["Zr 0.85 0.18 -0.65 -0.01", "O -0.85 -0.18 0.65 0.55", "O -0.58 -1.42 0.13 0.14", "O 1.86 1.61 -1.80 0.00", "O -0.89 1.29 -0.99 0.19", "O 1.45 1.58 0.83 0.00", "O 2.33 -1.07 -1.56 0.00", "O -0.03 -0.63 -2.42 0.01", "O 1.77 -1.00 1.06 0.00", "O -0.92 -0.75 2.87 0.10", "O -1.41 1.98 1.76 0.00", "Hf -2.57 0.44 2.47 0.00", "O -3.30 -1.06 1.09 0.00", "Hf 0.33 -2.20 2.14 0.00", "Hf -2.35 -2.65 -0.14 0.00"]}, "spin_on_all_atoms_by_element": {"HSE06": {"Hf": -0.01, "O": 1.03, "Zr": -0.01}, "DD-PBE0": {"Hf": -0.01, "O": 1.03, "Zr": -0.01}, "r²SCAN": {"Hf": -0.01, "O": 1.02, "Zr": -0.01}, "PBEsol": {"Hf": 0.0, "O": 1.01, "Zr": -0.01}}, "isotopes": {"¹⁷O": {"I": "5/2", "γ/2π_MHz/T": -5.774, "Q_barn": -0.0256, "natural_abundance_percent": 0.038, "tests_on_radicals": {"with s-like spin": {"all_electron_a_in_HSE06_MHz": -275, "VASP's_error_percent": {"HSE06": 3, "r²SCAN": 15, "PBEsol": 6}}, "with pure p spin": {"all_electron_a_in_HSE06_MHz": -58.8, "VASP's_error_percent": {"HSE06": 5, "r²SCAN": 69, "PBEsol": 19}}, "VASP's_error_in_b_in_HSE06_percent": 2}}, "⁹¹Zr": {"I": "5/2", "γ/2π_MHz/T": -3.975, "Q_barn": -0.176, "natural_abundance_percent": 11.22, "tests_on_radicals": {"with pure d spin": {"all_electron_a_in_HSE06_MHz": 241, "VASP's_error_percent": {"HSE06": 16, "r²SCAN": 58}}, "with s-like spin": {"all_electron_a_in_HSE06_MHz": -255, "VASP's_error_percent": {"HSE06": -12, "r²SCAN": -9, "PBEsol": -10}}, "VASP's_error_in_b_in_HSE06_percent": 0}}, "¹⁷⁷Hf": {"I": "7/2", "γ/2π_MHz/T": 1.728, "Q_barn": 3.37, "natural_abundance_percent": 18.6, "tests_on_radicals": {"with pure d spin": "none", "with s-like spin": {"all_electron_a_in_HSE06_MHz": 511, "VASP's_error_percent": {"HSE06": 10, "r²SCAN": 10, "PBEsol": 12}}, "VASP's_error_in_b_in_HSE06_percent": -7}}}, "about_the_shells": "No symmetry was imposed on the runs. The approximate point group has those of the crystal's operations that keep the nearby atoms within 0.07 Å (0.2 Å in a flexible network, if its bonds match), and the main spins and their couplings within 15%, in HSE06 or on a mesh if one was run. Spins and tensors are averaged over it, since the supercell and its k-point often have less symmetry than the defect. Where they split like nuclei by more than that, the group found is too low. A shell is the nuclei of one element that lie about as far from the defect's middle and whose principal values match within about 5% of the largest, by symmetry or by chance. Its values are their mean, and its place, neighbours and axis are those of one of them. Only the defect's own atoms, those with the most spin and the most strongly coupled are given, and none that lies nearly as close to the defect's image in the next cell. The values are for one frozen structure, whose spin can be gathered on fewer atoms than ESR finds. A real centre that hops or tunnels between like distortions shows their average, and one on another of the host's sites may differ.", "approximate_point_group": "C1", "shells": [{"nucleus": "¹⁷O", "count": 1, "role": "the defect's own and the one with the most spin in HSE06", "place_Å": "-0.85 -0.18 0.65", "neighbours": "1 O at 1.37 Å, 1 Zr at 2.18 Å and 2 Hf at 2.58 to 2.78 Å", "spin_on_each_atom": {"HSE06": 0.554, "DD-PBE0": 0.543, "r²SCAN": 0.498, "PBEsol": 0.453}, "spin_in_its_sphere_in_HSE06": {"s": 0.009, "p": 0.506}, "isotropic_a_MHz": {"HSE06": -43.8, "DD-PBE0": -39.7, "r²SCAN": -66.7, "PBEsol": -20.2}, "core's_part_of_a_in_HSE06_MHz": 89.0, "axial_b_MHz": {"HSE06": -103, "DD-PBE0": -101, "r²SCAN": -93.4, "PBEsol": -82.6}, "principal_values_in_HSE06_MHz": [-250, 60.0, 58.2], "axis_of_b_in_HSE06": "0.24 -0.34 0.91", "quadrupole_coupling_eQVzz/h_MHz": {"HSE06": 14.6, "DD-PBE0": 14.4, "r²SCAN": 13.7, "PBEsol": 12.5}, "η_in_HSE06": 0.96}, {"nucleus": "⁹¹Zr", "count": 1, "role": "the defect's own", "place_Å": "0.85 0.18 -0.65", "from_the_nearest_atom_with_the_most_spin_Å": 2.18, "neighbours": "8 O at 2.10 to 2.29 Å", "spin_on_each_atom": {"HSE06": -0.014, "DD-PBE0": -0.014, "r²SCAN": -0.013, "PBEsol": -0.01}, "spin_in_its_sphere_in_HSE06": {"s": -0.003, "p": -0.001, "d": -0.01}, "isotropic_a_MHz": {"HSE06": 9.56, "DD-PBE0": 9.21, "r²SCAN": 8.72, "PBEsol": 7.31}, "axial_b_MHz": {"HSE06": -0.3, "DD-PBE0": -0.28, "r²SCAN": -0.29, "PBEsol": -0.2}, "principal_values_in_HSE06_MHz": [10.0, 9.66, 8.96], "axis_of_b_in_HSE06": "0.41 0.13 0.90", "quadrupole_coupling_eQVzz/h_MHz": {"HSE06": 33.0, "DD-PBE0": 33.0, "r²SCAN": 32.5, "PBEsol": 33.4}, "η_in_HSE06": 0.94}, {"nucleus": "¹⁷O", "count": 1, "place_Å": "-0.89 1.29 -0.99", "from_the_nearest_atom_with_the_most_spin_Å": 2.2, "neighbours": "2 Hf at 2.06 to 2.13 Å, 1 Zr at 2.10 Å and 1 O at 2.20 Å", "spin_on_each_atom": {"HSE06": 0.193, "DD-PBE0": 0.195, "r²SCAN": 0.204, "PBEsol": 0.202}, "spin_in_its_sphere_in_HSE06": {"s": 0.005, "p": 0.17}, "isotropic_a_MHz": {"HSE06": -33.5, "DD-PBE0": -31.8, "r²SCAN": -40.3, "PBEsol": -22.1}, "core's_part_of_a_in_HSE06_MHz": 28.0, "axial_b_MHz": {"HSE06": -32.9, "DD-PBE0": -33.1, "r²SCAN": -34.1, "PBEsol": -32.1}, "principal_values_in_HSE06_MHz": [-99.2, -0.83, -0.47], "axis_of_b_in_HSE06": "0.20 0.70 -0.69", "quadrupole_coupling_eQVzz/h_MHz": {"HSE06": -2.07, "DD-PBE0": -2.12, "r²SCAN": -2.26, "PBEsol": -2.2}, "η_in_HSE06": 0.52}, {"nucleus": "¹⁷O", "count": 1, "place_Å": "-0.58 -1.42 0.13", "from_the_nearest_atom_with_the_most_spin_Å": 1.37, "neighbours": "1 O at 1.37 Å, 2 Hf at 2.17 to 2.34 Å and 1 Zr at 2.29 Å", "spin_on_each_atom": {"HSE06": 0.143, "DD-PBE0": 0.144, "r²SCAN": 0.143, "PBEsol": 0.146}, "spin_in_its_sphere_in_HSE06": {"s": 0.003, "p": 0.118}, "isotropic_a_MHz": {"HSE06": -18.3, "DD-PBE0": -16.9, "r²SCAN": -23.6, "PBEsol": -9.11}, "core's_part_of_a_in_HSE06_MHz": 21.6, "axial_b_MHz": {"HSE06": -29.7, "DD-PBE0": -29.5, "r²SCAN": -28.5, "PBEsol": -27.2}, "principal_values_in_HSE06_MHz": [-77.7, 14.3, 8.45], "axis_of_b_in_HSE06": "0.24 -0.38 0.89", "quadrupole_coupling_eQVzz/h_MHz": {"HSE06": -15.7, "DD-PBE0": -15.6, "r²SCAN": -15.4, "PBEsol": -14.4}, "η_in_HSE06": 0.24}, {"nucleus": "¹⁷O", "count": 1, "place_Å": "-0.92 -0.75 2.87", "from_the_nearest_atom_with_the_most_spin_Å": 2.29, "neighbours": "3 Hf at 2.05 to 2.13 Å and 1 O at 2.29 Å", "spin_on_each_atom": {"HSE06": 0.101, "DD-PBE0": 0.102, "r²SCAN": 0.114, "PBEsol": 0.117}, "spin_in_its_sphere_in_HSE06": {"s": 0.004, "p": 0.09}, "isotropic_a_MHz": {"HSE06": -23.7, "DD-PBE0": -22.8, "r²SCAN": -27.6, "PBEsol": -17.8}, "core's_part_of_a_in_HSE06_MHz": 14.9, "axial_b_MHz": {"HSE06": -17.7, "DD-PBE0": -17.8, "r²SCAN": -19.4, "PBEsol": -18.8}, "principal_values_in_HSE06_MHz": [-59.1, -6.24, -5.83], "axis_of_b_in_HSE06": "-0.22 -0.32 0.92", "quadrupole_coupling_eQVzz/h_MHz": {"HSE06": 1.15, "DD-PBE0": 1.14, "r²SCAN": 1.14, "PBEsol": 1.13}, "η_in_HSE06": 0.32}, {"nucleus": "¹⁷⁷Hf", "count": 1, "place_Å": "0.33 -2.20 2.14", "from_the_nearest_atom_with_the_most_spin_Å": 2.78, "neighbours": "8 O at 2.04 to 2.78 Å", "spin_on_each_atom": {"HSE06": -0.003, "DD-PBE0": -0.003, "r²SCAN": -0.002, "PBEsol": 0.001}, "spin_in_its_sphere_in_HSE06": {"p": 0.001, "d": -0.005}, "isotropic_a_MHz": {"HSE06": 4.61, "DD-PBE0": 4.9, "r²SCAN": 5.5, "PBEsol": 6.41}, "axial_b_MHz": {"HSE06": 1.77, "DD-PBE0": 1.85, "r²SCAN": 1.98, "PBEsol": 2.43}, "principal_values_in_HSE06_MHz": [8.15, 3.29, 2.38], "axis_of_b_in_HSE06": "0.37 -0.45 0.81"}, {"nucleus": "¹⁷⁷Hf", "count": 1, "place_Å": "-2.17 2.66 -0.12", "from_the_nearest_atom_with_the_most_spin_Å": 3.22, "neighbours": "7 O at 2.05 to 2.26 Å", "spin_on_each_atom": {"HSE06": -0.002, "DD-PBE0": -0.002, "r²SCAN": -0.001, "PBEsol": 0.001}, "spin_in_its_sphere_in_HSE06": {"d": -0.002}, "isotropic_a_MHz": {"HSE06": -5.48, "DD-PBE0": -5.39, "r²SCAN": -6.14, "PBEsol": -5.3}, "axial_b_MHz": {"HSE06": 0.37, "DD-PBE0": 0.39, "r²SCAN": 0.43, "PBEsol": 0.52}, "principal_values_in_HSE06_MHz": [-6.07, -5.62, -4.74], "axis_of_b_in_HSE06": "-0.30 -0.56 0.77"}, {"nucleus": "¹⁷⁷Hf", "count": 1, "place_Å": "-2.57 0.44 2.47", "from_the_nearest_atom_with_the_most_spin_Å": 2.58, "neighbours": "8 O at 2.06 to 2.58 Å", "spin_on_each_atom": {"HSE06": -0.004, "DD-PBE0": -0.004, "r²SCAN": -0.004, "PBEsol": -0.003}, "spin_in_its_sphere_in_HSE06": {"d": -0.003}, "isotropic_a_MHz": {"HSE06": -4.76, "DD-PBE0": -4.61, "r²SCAN": -4.46, "PBEsol": -3.84}, "axial_b_MHz": {"HSE06": -0.19, "DD-PBE0": -0.18, "r²SCAN": -0.19, "PBEsol": -0.13}, "principal_values_in_HSE06_MHz": [-5.14, -4.68, -4.47], "axis_of_b_in_HSE06": "0.79 -0.44 -0.43"}], "agreement_between_methods": {"about": "Each is against HSE06. The overlap is 1 − Σ|s − s′|/Σ(|s| + |s′|) over all atoms, and is 1 where their spins are the same. The counts and the mean are over the shells above that have a principal value of 5 MHz or more in HSE06, and the mean is of the changes' sizes, in the principal value whose axis lies nearest to that of HSE06's largest. DD-PBE0 has nearly HSE06's share of exact exchange in this host, so their agreement is little test.", "DD-PBE0": {"overlap_of_the_atoms'_spins": 0.99, "shells_with_the_same_sign_of_a": "8 of 8", "same_strongest_shell": true, "mean_change_in_the_largest_principal_value_percent": 3}, "r²SCAN": {"overlap_of_the_atoms'_spins": 0.95, "shells_with_the_same_sign_of_a": "8 of 8", "same_strongest_shell": true, "mean_change_in_the_largest_principal_value_percent": 9}, "PBEsol": {"overlap_of_the_atoms'_spins": 0.9, "shells_with_the_same_sign_of_a": "8 of 8", "same_strongest_shell": true, "mean_change_in_the_largest_principal_value_percent": 19}}, "host_crystal": {"space_group": "P2_1/c", "primitive_cell_Å": ["5.1136 0.0000 -0.0068", "0.0000 5.1816 0.0000", "-0.8647 0.0000 5.2237"], "supercell_matrix": [[-1, 2, -1], [1, 2, 1], [2, -1, -1]], "nearest_image_Å": 12.4}, "run_times": ["a rough start in PBEsol or PBEsol+U, an HSE06 relaxation, and the couplings in HSE06 and then in the three other methods, in VASP (145 atoms): 9,309 s on 16 vCPUs (Intel Xeon)."]}